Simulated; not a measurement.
{"formula": "AgCuBrCl2", "space_group": "P-1", "property": "magnetic ground state among collinear orders", "method": {"name": "r²SCAN+rVV10", "program": "dft", "known_error": "On insulators without a U in our tests, it told rightly whether a magnet has a net moment or is an antiferromagnet in 124 of 135, missed measured ordered moments by 0.4 μB on average, and gave an order to 9 of 22 that really have none. Its competing phases and elements may have used any of our builds. Put on one zero, their energies agreed within 0.13 meV per atom in nine of ten, but about one magnetic run in fifty ended in another state."}, "notes": ["The moments are spins alone, and a site's is that within a sphere whose radius is about 0.4 of its atom's shortest bond.", "A label such as Cl1 counts that element's sites, in the structure's order.", "r²SCAN binds monovalent Cu in halides too weakly against divalent Cu and the metal, by 0.3 to 0.5 eV for each Cu atom in our tests against measurement. So it makes the real CuCl, CuBr and CuI unstable, and halides with less Cu too stable.", "Without a U, the gap in r²SCAN+rVV10 of a compound with moments on an open d shell can be several times too narrow."], "caution": "Some of these results are doubtful; see the notes after them.", "structure": {"cell": {"a": 3.885, "b": 6.676, "c": 8.907, "alpha": 83.01, "beta": 79.65, "gamma": 75.91}, "sites": [["Ag", "2i", 0.0059, 0.1978, 0.0594], ["Cu", "2i", 0.2923, 0.3842, 0.6532], ["Br", "2i", 0.4359, 0.0375, 0.7823], ["Cl", "2i", 0.1912, 0.5108, 0.1658], ["Cl", "2i", 0.2061, 0.7069, 0.5227]], "relaxed_in": "r²SCAN+rVV10", "starting_structure": "a calculated one from the Alexandria database"}, "values": {"magnetic_order": "antiferromagnetic", "kind_of_order_is_decided_in_this_method": true, "net_moment_μB_per_formula_unit": 0.0, "site_moments_μB": {"Cu": [0.53, -0.53], "Br": [0.08, -0.08], "Cl1": [0.07, -0.07], "Cl2": [0.16, -0.16]}, "list_of_orders": [{"order": "the ground state's order (spins opposed in none of the Cu–Cu pairs at 3.32 Å, all at 3.81 Å, none at 5.84 Å and none at 6.43 Å)", "energy_meV_per_magnetic_atom": -5.9}, {"order": "spins opposed in none of the Cu–Cu pairs at 3.32 Å, none at 3.81 Å, all at 5.84 Å and all at 6.43 Å", "energy_meV_per_magnetic_atom": -4.9}, {"order": "spins opposed in none of the Cu–Cu pairs at 3.32 Å, all at 3.81 Å, all at 5.84 Å and none at 6.43 Å", "energy_meV_per_magnetic_atom": -3.4}, {"order": "spins opposed in none of the Cu–Cu pairs at 3.32 Å, all at 3.81 Å, none at 5.84 Å and all at 6.43 Å", "energy_meV_per_magnetic_atom": -2.7}, {"order": "spins opposed in all of the Cu–Cu pairs at 3.32 Å, none at 3.81 Å, all at 5.84 Å and none at 6.43 Å", "energy_meV_per_magnetic_atom": 0.0}, {"order": "parallel spins", "energy_meV_per_magnetic_atom": 0}]}, "ground_state": {"method": "r²SCAN+rVV10", "program": "dft", "energy_above_hull_meV_per_atom": 34}, "notes_on_the_results": {"notes": ["By their coarse meshes of k-points, the list's energies can be several meV off.", "The crystal's relaxation began in space group P2_1/m with 10 atoms in the primitive cell, and didn't keep that symmetry.", "Spins are parallel out to 3.32 Å, and opposed in all of the Cu–Cu pairs at 3.81 Å and in all at 3.89 Å. The spins form alternating (101) layers, 3.6 Å apart.", "This is the lowest state found from 34 collinear starts. The list's distances and energies, per Cu, are from rougher runs with fewer k-points, on one structure close to the final one. With the two compared states relaxed and with the full k-points, this state lies 5.9 meV per Cu below parallel spins. The list leaves out further states, from +2.2 up.", "Parallel spins gain 220 meV per Cu by a distortion that changes the crystal's symmetry, to which an opposed order led, and the comparison allows for that."]}}